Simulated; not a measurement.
{"formula": "CsAgSiAs2", "space_group": "Cmme", "property": "band gap", "method": {"name": "HSE06, without phonons or spin–orbit coupling, but for the values that name the coupling", "program": "dft", "known_error": "In our tests on 80 compounds of Cu or Ag, HSE06 missed the measured gap by 0.35 eV on average, and was usually too narrow."}, "values": {"band_gap_eV": 1.1, "gap_type": "direct", "valence_top_at": "Γ", "conduction_bottom_at": "Γ", "least_direct_gap_eV": 1.1, "band_gap_with_spin_orbit_eV": 1.1}, "structure": {"cell": {"a": 6.142, "b": 13.63, "c": 6.817}, "sites": [["Cs", "4g", 0, 0.25, 0.2381], ["Ag", "4c", 0, 0, 0], ["Si", "4b", 0.25, 0, 0.5], ["As", "8m", 0, 0.0942, 0.6868]], "relaxed_in": "r²SCAN+rVV10", "starting_structure": "a calculated one from the Alexandria database"}, "ground_state": {"method": "r²SCAN+rVV10", "program": "dft", "energy_above_hull_meV_per_atom": 8, "band_gap_eV": 0.76, "magnetic_order": "none"}, "notes_on_the_results": {"notes": ["Spin–orbit coupling doesn't change the gap in r²SCAN on this structure, and so is taken not to change HSE06's."]}, "run_times": {"this_property": ["HSE06 single point with band energies (10 atoms, 48 k-points, bands at 3 k-points): 36 s on 16 vCPUs (Intel Xeon).", "r²SCAN single point, 2 runs (10 atoms): 9 s (36 k-points) and 19 s (144 k-points) on 4 vCPUs (Intel Xeon).", "r²SCAN single point with band energies (10 atoms, 96 k-points, bands at 83 k-points): 12 s on 16 vCPUs (Intel Xeon).", "r²SCAN single point with band energies (10 atoms, 96 k-points, bands at 11 k-points): 12 s on 4 vCPUs (Intel Xeon).", "r²SCAN+SOC single point with band energies (10 atoms, 48 k-points, with a search for the band edges over many further k-points): 19 s on 16 vCPUs (Intel Xeon).", "Together these used 21 vCPU-minutes.", "Of these, the runs added for a study of the band edges with spin–orbit coupling (methods run: r²SCAN, r²SCAN+SOC) used 11 vCPU-minutes.", "A calculation may also rest on runs that weren't added for it."]}}